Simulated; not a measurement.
{"formula": "Hf2ZrZn", "space_group": "P2/m", "property": "plasma frequency and Fermi velocity", "method": {"name": "r²SCAN", "program": "The DFT code and BoltzTraP2 26.3.1", "known_error": "In our tests on 28 metals, its plasma frequencies missed the measured ones by 13% in the median and were mostly too high, most of all in the magnets Fe and FeSn, at 1.7 and 2.6 times the measured."}, "notes": ["BoltzTraP2 interpolated the bands from 941 irreducible k-points. The sums over the Fermi surface are at 300 K, without spin–orbit coupling. The plasma frequency is Drude's, unscreened. All electrons are taken to have one mean free path λ, which isn't calculated. Correlations that make electrons heavier are left out."], "values": {"plasma_frequency_eV": 2.39, "rms_fermi_velocity_1e5_m_per_s": 2.79, "resistivity_times_mean_free_path_1e-16_ohm_m2": 26.2, "lowest_plasma_frequency_eV": 1.76, "highest_plasma_frequency_eV": 2.71, "resistivity_times_mean_free_path_along_best_axis_1e-16_ohm_m2": 21.2, "resistivity_times_mean_free_path_along_worst_axis_1e-16_ohm_m2": 45.0}, "structure": {"cell": {"a": 4.976, "b": 3.177, "c": 10.344, "beta": 91.27}, "sites": [["Hf", "2m", 0.2426, 0, 0.3247], ["Hf", "2n", 0.2541, 0.5, 0.5907], ["Zr", "2m", 0.2725, 0, 0.8659], ["Zn", "2n", 0.2175, 0.5, 0.092]], "relaxed_in": "r²SCAN", "starting_structure": "a calculated one from the Alexandria database"}, "ground_state": {"method": "r²SCAN", "program": "dft", "energy_above_hull_meV_per_atom": 34, "magnetic_order": "none"}, "notes_on_the_results": {"notes": ["The plasma frequency is 2.71 eV along a, 2.57 along b and 1.76 along c, with a root mean square of 2.39. On their own k-mesh, these sums have 0.57 states per eV and atom at the Fermi level.", "The resistivity times λ is 21.2 × 10⁻¹⁶ Ω m² normal to the bc plane, 22.2 along b and 45.0 along c, with a harmonic mean of 26.2."]}, "run_times": {"this_property": ["r²SCAN single point with band energies, 5 runs (8 atoms, 256 k-points): from 8 s (bands at 132 k-points) to 42 s (bands at 941 k-points) on 16 vCPUs, summing to 99 s.", "BoltzTraP2, band interpolation and Boltzmann transport, 3 runs (8 atoms, 7 bands): from 3 s (349 irreducible k-points) to 5 s (941 irreducible k-points) on 4 vCPUs (AMD EPYC), summing to 12 s.", "Together these used 27 vCPU-minutes."]}}